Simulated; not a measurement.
{"formula": "MgNi6Sn", "space_group": "P-6m2", "property": "magnetic moments under pressure", "method": {"name": "r²SCAN, from cells of slightly less and more volume with the shape and atoms relaxed, at 0 K", "program": "dft", "known_error": "In our tests of r²SCAN on three strongly magnetic metals, the net moment's fall with pressure was within 12% of the measured one in two of them, but three times too small in YFe₂, and in 29 crystals whose d ln m/d ln V was 1 or more, another meta-GGA found no magnetic order in half, and typically differed by a factor of two in the rest."}, "notes": ["The values leave out spin–orbit coupling."], "caution": "The crystal's structure or ground state is in some doubt; see the notes after the results.", "values": {"log_moment_slope_with_log_volume": 1.97, "hydrostatic_bulk_modulus_GPa": 160}, "structure": {"cell": {"a": 5.221, "c": 4.147}, "sites": [["Mg", "1a", 0, 0, 0], ["Ni", "3j", 0.5096, 0.4904, 0], ["Ni", "3k", 0.826, 0.174, 0.5], ["Sn", "1d", "1/3", "2/3", 0.5]], "relaxed_in": "r²SCAN", "starting_structure": "a calculated one from the Alexandria database"}, "ground_state": {"method": "r²SCAN", "program": "dft", "energy_above_hull_meV_per_atom": 47, "magnetic_order": "antiferromagnetic", "kind_of_order_is_decided_in_this_method": false}, "notes_on_the_results": {"notes": ["With 2% less and more volume (steps of 0.02 in ln V), and the shape and atoms relaxed, in the same magnetic order, the pressure changes by +3.37 and −3.04 GPa, which is a bulk modulus of 160 GPa. Each 1% of volume changes a by 0.35% and c by 0.29%.", "The integral of the spin density's size, which is 0.35 μB per atom, changes by −3.92% when squeezed and by +3.97% when stretched, so d ln m/d ln V is 1.97.", "The remaining notes are on the crystal's structure and ground state.", "The magnetic order is undecided, since the lowest states are too close to rank with confidence. DFT often gives a metal weak moments that the real one lacks, so this one's may not be real.", "In its magnetic order, a distortion strains the crystal by up to 0.4% and shifts atoms by up to 0.02 Å, which is averaged out in the structure that is given."]}, "run_times": {"this_property": ["r²SCAN relaxation in a fixed cell, 8 runs (16 atoms, 448 k-points, spin-polarised): from 43 s (1 step) to 70 s (3 steps) on 16 vCPUs (AMD EPYC), summing to 8.1 min."]}}